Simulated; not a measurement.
{"formula": "Ag3AuO2", "space_group": "R-3m", "property": "electric field gradients and quadrupole couplings", "method": {"name": "r²SCAN", "program": "our DFT code", "known_error": "These runs use's own PAW data, which differ from the ground state's."}, "notes": ["The gradients are for atoms at rest. Vzz is the tensor's principal value of largest size. A coupling is the size of eQVzz/h, for the isotope's tabulated quadrupole moment Q (Stone, IAEA, INDC(NDS)-0833, 2021).", "Spin–orbit coupling is left out, which can move the gradients at and beside Au. In our tests it moved some heavy elements' by next to nothing, and Bi's in Bi₂Se₃ by over half.", "The remaining notes are on the crystal's structure and ground state.", "r²SCAN puts Cu's and Ag's filled d levels too high, so such a compound's gap is typically 0.8 to 1.5 eV too narrow, and can close."], "structure": {"cell": {"a": 7.059, "c": 7.408}, "sites": [["Ag", "9d", 0.5, 0, 0.5], ["Au", "3b", 0, 0, 0.5], ["O", "6c", 0, 0, 0.2296]], "relaxed_in": "r²SCAN", "starting_structure": "a calculated one, made by putting other elements into a structure from the Materials Project or the Crystallography Open Database and relaxing it with the learned potential PET-OMat"}, "values": {"sites": {"Ag": {"Vzz_1e21_V_per_m2": -18.8, "asymmetry": 0.07}, "Au": {"Vzz_1e21_V_per_m2": -35.4, "asymmetry": 0.0, "Vzz_axis": "along c (towards a neighbouring O)", "isotope": "197Au", "quadrupole_coupling_size_MHz": 468, "highest_NQR_line_MHz": 234}, "O": {"Vzz_1e21_V_per_m2": 3.16, "asymmetry": 0.0, "isotope": "17O", "quadrupole_coupling_size_MHz": 1.96, "highest_NQR_line_MHz": 0.587}}}, "ground_state": {"method": "r²SCAN", "program": "our DFT code", "energy_above_hull_meV_per_atom": 21, "magnetic_order": "none"}, "repeats": [{"of": "a calculation of field gradients", "report": ["Electric field gradients at Au, by VASP in r²SCAN, for the crystal at rest. Vzz is the tensor's principal value of largest size, in 10²¹ V/m², and η its asymmetry. C_Q is the size of eQVzz/h, for ¹⁹⁷Au, which has spin 3/2 and Q = +547 mb. Every atom is held where it was in our DFT code's calculation of the field gradients.", "Au: Vzz = −51.1 along c (towards a neighbouring O) and η = 0, so ¹⁹⁷Au has C_Q = 676 MHz and its NQR line at 338 MHz.", "Vzz at other sites: Ag −17.6, O +3.26.", "Spin–orbit coupling is left out, which can move the gradients at and beside Au.", "The number of sites follows from the structure, which the repeat holds, so it isn't checked.", "In our repeats of about 150 crystals, VASP's gradients of over 10²¹ V/m² at Os to Hg differed in size from those of our DFT code by a median 19%, and were the larger four times in five."]}], "notes_on_the_results": {"notes": ["By Löwdin's projections in our DFT code, Au's d orbitals hold 9.49 electrons, and dxy + dx²−y² − (dxz + dyz)/2 − dz² is +0.46, with z along the axis of Vzz. These counts move charge from anions to cations, so they compare only between sites with like neighbours, and to about 0.03 electron. A positive imbalance makes Vzz more positive, but uneven p orbitals, which aren't counted, often outweigh it.", "The gradient at Au is less sure than the known error says. Those of linear gold(I) were 11 to 38% too small, and those of square-planar gold(III) up to 1.9 mm/s off, most of all where the measured one is near zero."]}, "run_times": {"this_property": ["Our DFT code, r²SCAN single point with electric field gradients (6 atoms, 500 k-points): 4 s on 4 vCPUs (AMD EPYC).", "Our DFT code, r²SCAN single point (6 atoms, 500 k-points): 8 s on 4 vCPUs (AMD EPYC).", "Together these used 48 vCPU-seconds."]}}